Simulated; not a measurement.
{"formula": "MgNi6As3P", "space_group": "P-6m2", "property": "plasma frequency and Fermi velocity", "method": {"name": "r²SCAN", "program": "The DFT code and BoltzTraP2 26.3.1", "known_error": "In our tests on 28 metals, its plasma frequencies missed the measured ones by 13% in the median and were mostly too high, most of all in the magnets Fe and FeSn, at 1.7 and 2.6 times the measured."}, "notes": ["BoltzTraP2 interpolated the bands from 140 irreducible k-points. The sums over the Fermi surface are at 300 K, without spin–orbit coupling. The plasma frequency is Drude's, unscreened. All electrons are taken to have one mean free path λ, which isn't calculated. Correlations that make electrons heavier are left out."], "structure": {"cell": {"a": 6.814, "c": 3.523}, "sites": [["Mg", "1a", 0, 0, 0], ["Ni", "3j", 0.532, 0.468, 0], ["Ni", "3k", 0.2058, 0.7942, 0.5], ["As", "3k", 0.8181, 0.1819, 0.5], ["P", "1c", "1/3", "2/3", 0]], "relaxed_in": "r²SCAN", "starting_structure": "a calculated one from the Open Quantum Materials Database"}, "values": {"plasma_frequency_eV": 3.49, "rms_fermi_velocity_1e5_m_per_s": 3.43, "resistivity_times_mean_free_path_1e-16_ohm_m2": 14.8, "lowest_plasma_frequency_eV": 3.09, "highest_plasma_frequency_eV": 4.19, "resistivity_times_mean_free_path_along_best_axis_1e-16_ohm_m2": 11.6, "resistivity_times_mean_free_path_along_worst_axis_1e-16_ohm_m2": 17.2}, "ground_state": {"method": "r²SCAN", "program": "dft", "energy_above_hull_meV_per_atom": 58, "magnetic_order": "none"}, "notes_on_the_results": {"notes": ["The plasma frequency is 3.09 eV in the ab plane and 4.19 along c, with a root mean square of 3.49. On their own k-mesh, these sums have 0.51 states per eV and atom at the Fermi level.", "The resistivity times λ is 17.2 × 10⁻¹⁶ Ω m² in the ab plane and 11.6 along c, with a harmonic mean of 14.8."]}, "run_times": {"this_property": ["r²SCAN single point with band energies (11 atoms, 396 k-points, bands at 56 k-points): 27 s on 4 vCPUs (AMD EPYC).", "r²SCAN single point with band energies, 2 runs (11 atoms, 396 k-points): 12 s (bands at 140 k-points) and 31 s (bands at 320 k-points) on 16 vCPUs (AMD EPYC).", "BoltzTraP2, band interpolation and Boltzmann transport, 2 runs (11 atoms, 6 bands): 3 s (56 irreducible k-points) and 3 s (140 irreducible k-points) on 4 vCPUs (AMD EPYC).", "Together these used 14 vCPU-minutes."]}}